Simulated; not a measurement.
{"compound": "In2(C12H27O4Si)2(Me)4", "formula": "C28H66In2O8Si2", "g_per_mol": 816.6, "ligands_with_charges_guessed_from_their_bond_lengths": {"C12H27O4Si": "CC(C)(C)O[Si]([O-])(OC(C)(C)C)OC(C)(C)C, bound by 1 O to 2 metal atoms in the start", "Me": "[CH3-], bound by 1 C in the start"}, "crystal": "This packing is hypothetical. The start is the measured structure of Al2(C12H27O4Si)2(Me)4 (at 103 K, Roux et al., 2012, doi:10.1021/om300168s; COD 4079030), with its Al replaced by In. A real crystal of the compound, if there is one, may pack or join in another way, which would probably make it less volatile. As it's used here, it's in Pnn2 and is made of molecules, with 2 C28H66In2O8Si2 in a primitive cell.", "method": "Plane-wave PAW DFT in VASP 6.6.1, at 520 eV, without spin–orbit coupling. rev-vdW-DF2 relaxed the crystal, with its cell and in its starting symmetry unless a mode at Γ proved clearly unstable, and the free molecule. r²SCAN-D4, r²SCAN+rVV10 and, in all but the dearest crystals, PBE0-D4 are single points on those structures. The compound is taken to stay this crystal and to evaporate whole: melting, other crystal forms, the loss of a ligand and decomposition weren't calculated, so a value doesn't show that it can be sublimed. Each molecule is in a cube that keeps it over 9 Å from its images, with a dipole correction. The crystal's k-mesh is 2×1×1 for its energies, in a primitive cell of 9.2×14.5×14.7 Å, and repeats over at least 10.5 Å for its relaxation. PBE0's exact exchange is cut off at 7 Å in both phases. No other size of molecule was tried in the vapour. Its vibrations weren't calculated, so it has no vapour pressure, and the crystal's stability is untested.", "known_errors": ["In a check against measurements, rev-vdW-DF2 met our marks for enthalpies and temperatures, but missed our mark for changes between like compounds. They're mostly halides, carbonyls, cyclopentadienyls and β-diketonates, with no amide or alkoxide. Some vibrations, single points and gases' shapes were redone after its first scores.", "On 69 measured crystals the enthalpy's mean error was 13% in rev-vdW-DF2, 13% in r²SCAN-D4, 19% in r²SCAN+rVV10 and 11% in PBE0-D4, with biases of +8%, +3%, +17% and +3%. Part of that is the measurements', as two of one compound differ by 13% on average, in the 39 that have several. In rev-vdW-DF2 the change between 92 like pairs was off by 14 kJ/mol (81% of its mean size), with the right sign in 40 of the 53 changes of 10 kJ/mol or more.", "On 29, the kelvins at which a measured pressure is reached were off by 8%, 12%, 8% and 12%, in that order of methods, and the pressures by a mean 1.0, 1.6, 1.0 and 1.7 powers of ten. For the 16 metal-organics, hypothetical packings included, log10 of the calculated pressure over the measured one averaged +1.2, +1.9, +0.1 and +2.4, and 9 M(acac)3's entropies of sublimation were 12 to 20% too high, which r²SCAN+rVV10's high enthalpies offset.", "Hypothetical packings were off by 24% in 25 enthalpies and 15% in 6 temperatures, in rev-vdW-DF2. The worst temperature, ZrBr4's, was off by -44%.", "A second DFT program, our DFT code, repeated 44 early crystals' static energies on the same structures. It differed by a mean 1.5% in r²SCAN+rVV10, but was always lower in rev-vdW-DF2: by 4 to 7% for compounds with carbon, and by up to 18% for halides.", "In small crystals, 680 eV (six tested) or finer grids (five) moved the static energies by 0.6% at most. Another 3 Å on the least vacuum and the mesh's least repeat (eleven) moved them by up to 0.3%, or 2% in SbI3. A larger cell for the vibrations moved six crystals' entropies by up to 1.6%, and their lowest optical modes by up to 7%, but in 39 whose first cell had forces of over 0.04 eV/Å it moved the entropy by up to 6%, and in 17 of those a low mode by 10 to 58%. ", "For a random 30 early molecules of over 35 atoms, a longer search of the gas's shapes, from another seed, gained at most 0.6 kJ/mol (0.3% of the static energy). "], "spin": {"net_unpaired_electrons": "0", "about": "No other spin of the crystal's own molecule was calculated. The monomer's spin was chosen separately."}, "sublimation": [{"change": "In2(C12H27O4Si)2(Me)4, crystal → In2(C12H27O4Si)2(Me)4, gas", "static_energy_kJ_per_mol": {"rev-vdW-DF2": 163.0, "r²SCAN-D4": 137.3, "r²SCAN+rVV10": 163.4, "PBE0-D4": 135.0, "range": "28.4 kJ/mol, 19% of their mean size"}, "enthalpy_at_298_K_kJ_per_mol_guessed_as_2RT_less": {"rev-vdW-DF2": 158.0, "r²SCAN-D4": 132.4, "r²SCAN+rVV10": 158.4, "PBE0-D4": 130.0, "range": "28.4 kJ/mol, 20% of their mean size"}}, {"change": "1/2 In2(C12H27O4Si)2(Me)4, crystal → InC14H33O4Si (the monomer), gas", "static_energy_kJ_per_mol": {"rev-vdW-DF2": 162.0, "r²SCAN-D4": 156.4, "r²SCAN+rVV10": 171.7, "PBE0-D4": 155.6, "range": "16.1 kJ/mol, 10% of their mean size"}, "enthalpy_at_298_K_kJ_per_mol_guessed_as_2RT_less": {"rev-vdW-DF2": 157.1, "r²SCAN-D4": 151.5, "r²SCAN+rVV10": 166.8, "PBE0-D4": 150.6, "range": "16.2 kJ/mol, 10% of their mean size"}}], "parts_of_the_first_static_energy_kJ_per_mol": {"parting_the_rigid_molecules_in_rev-vdW-DF2": 170.1, "their_relaxing_in_the_gas_in_rev-vdW-DF2": -7.1, "the_D4_term_of_r²SCAN-D4": 109.2, "the_D4_term_of_PBE0-D4": 165.0}, "in_rev-vdW-DF2": {"mean_bonds_Å": {"relaxed_crystal": {"In–O": 2.231, "In–C": 2.163}, "gas": {"In–O": 2.238, "In–C": 2.16}}, "crystal": {"density_g_per_cm3": 1.381, "short_contacts_between_molecules_Å": {"C···H": 2.74, "H···H": 2.24, "C···C": 3.72, "In···C": 4.36}, "space_group": "Pnn2", "hall_symbol": "P 2 -2n", "cell_Å_and_degrees": [14.471, 14.704, 9.231, 90.0, 90.0, 90.0], "fractional_sites": "In 0.9376 0.0995 0.2166; Si 0.1562 0.1298 0.1719; O 0.0908 0.2183 0.2152; O 0.2100 0.1429 0.0164; O 0.2379 0.1186 0.2945; O 0.0798 0.0489 0.1718; C 0.0367 0.3706 0.2384; C 0.1177 0.2917 0.4440; C 0.2070 0.3401 0.2217; C 0.1174 0.2386 0.8559; C 0.2636 0.1616 0.7763; C 0.1216 0.0684 0.8241; C 0.3546 0.0524 0.4419; C 0.3964 0.1325 0.2097; C 0.3146 0.9813 0.2038; C 0.1145 0.3055 0.2800; C 0.1765 0.1527 0.8686; C 0.3259 0.0710 0.2856; C 0.9222 0.1033 0.4501; C 0.8854 0.1649 0.0240; H 0.0329 0.3783 0.1199; H 0.0490 0.4381 0.2866; H 0.9698 0.3449 0.2779; H 0.0503 0.2669 0.4831; H 0.1336 0.3561 0.4994; H 0.1712 0.2414 0.4718; H 0.2048 0.3463 0.1029; H 0.2639 0.2942 0.2515; H 0.2220 0.4077 0.2674; H 0.0571 0.2352 0.9283; H 0.0924 0.2465 0.7438; H 0.1582 0.2992 0.8843; H 0.3066 0.1001 0.7871; H 0.3044 0.2209 0.8118; H 0.2456 0.1703 0.6612; H 0.0590 0.0608 0.8906; H 0.1638 0.0067 0.8378; H 0.1009 0.0733 0.7094; H 0.3639 0.1166 0.5013; H 0.4203 0.0143 0.4451; H 0.3013 0.0119 0.4977; H 0.3746 0.1465 0.0977; H 0.4648 0.0993 0.2075; H 0.4033 0.1974 0.2682; H 0.2643 0.9370 0.2594; H 0.3810 0.9449 0.2001; H 0.2912 0.9933 0.0918; H 0.9908 0.0942 0.4995; H 0.8771 0.0469 0.4840; H 0.8924 0.1679 0.4877; H 0.9038 0.2374 0.0262; H 0.8098 0.1587 0.0198; H 0.9153 0.1330 0.9271"}, "gas": {"In2(C12H27O4Si)2(Me)4": {"search": "The learned potential OrbMol-v2 relaxed 40 shaken starts, with any groups turned, and no other isomer tried. DFT relaxed the shape that it has in the crystal's start, and the potential's lowest. They ended within 0.3 kJ/mol.", "ligand_atoms_at_bonding_distance": "In has 2 C and 2 O (×2)", "dipole_D": 0.89, "structure_Å": "In 0.771 0.762 1.339; In -0.518 -0.943 -1.346; Si 1.461 2.098 -1.503; Si -1.466 -2.094 1.503; O 2.278 2.611 -0.153; O 0.726 3.317 -2.328; O 2.560 1.450 -2.535; O -1.733 -3.001 0.139; O -2.828 -1.812 2.381; O -0.465 -2.951 2.483; O 0.421 1.036 -0.845; O -0.817 -0.752 0.855; C 3.483 3.967 1.379; C 4.674 2.276 -0.061; C 3.715 4.363 -1.094; C -0.230 4.827 -0.659; C -0.500 5.174 -3.135; C -1.688 3.271 -1.996; C 3.624 0.207 -4.253; C 2.831 2.556 -4.680; C 1.161 0.690 -4.396; C -2.680 -4.542 -1.399; C -0.649 -5.158 -0.041; C -2.898 -4.948 1.074; C -4.620 -1.354 0.781; C -4.952 -1.270 3.272; C -3.572 0.495 2.129; C 1.111 -3.598 4.133; C -1.353 -3.615 4.643; C -0.133 -1.426 4.370; C 3.547 3.309 0.002; C -0.429 4.140 -2.011; C 2.528 1.234 -3.972; C -1.991 -4.423 -0.041; C -3.989 -0.977 2.123; C -0.222 -2.884 3.914; C 2.493 -0.536 1.496; C -0.305 2.315 2.384; C 1.259 -2.150 -1.591; C -2.368 -0.401 -2.316; H 2.649 4.684 1.424; H 4.420 4.503 1.596; H 3.330 3.205 2.159; H 4.547 1.525 0.732; H 5.651 2.766 0.075; H 4.665 1.763 -1.034; H 2.889 5.090 -1.070; H 3.737 3.894 -2.089; H 4.661 4.906 -0.948; H -0.123 4.088 0.148; H -1.096 5.467 -0.428; H 0.671 5.459 -0.674; H -0.622 4.671 -4.106; H 0.426 5.768 -3.164; H -1.351 5.855 -2.983; H -1.629 2.516 -1.200; H -1.804 2.750 -2.959; H -2.580 3.895 -1.830; H 4.597 0.590 -3.909; H 3.692 -0.002 -5.332; H 3.414 -0.734 -3.724; H 2.069 3.308 -4.433; H 2.848 2.411 -5.772; H 3.817 2.935 -4.369; H 0.957 -0.269 -3.893; H 1.140 0.512 -5.483; H 0.362 1.407 -4.151; H -3.629 -3.983 -1.399; H -2.893 -5.596 -1.635; H -2.034 -4.133 -2.192; H -0.005 -4.777 -0.847; H -0.803 -6.237 -0.197; H -0.134 -5.008 0.920; H -3.852 -4.401 1.094; H -2.413 -4.841 2.055; H -3.113 -6.015 0.909; H -3.913 -1.198 -0.046; H -5.512 -0.735 0.594; H -4.927 -2.411 0.781; H -4.483 -1.016 4.235; H -5.216 -2.338 3.285; H -5.876 -0.680 3.166; H -2.864 0.702 1.313; H -3.084 0.750 3.082; H -4.455 1.142 2.008; H 1.050 -4.634 3.766; H 1.367 -3.620 5.204; H 1.917 -3.083 3.589; H -2.318 -3.130 4.439; H -1.173 -3.610 5.730; H -1.404 -4.662 4.308; H 0.692 -0.912 3.851; H 0.065 -1.375 5.453; H -1.076 -0.895 4.169; H 3.049 -0.492 0.549; H 2.139 -1.564 1.660; H 3.157 -0.242 2.320; H 0.342 3.190 2.535; H -0.644 1.945 3.361; H -1.183 2.608 1.792; H 1.428 -2.713 -0.662; H 2.112 -1.480 -1.768; H 1.167 -2.855 -2.429; H -2.993 -1.291 -2.469; H -2.159 0.062 -3.291; H -2.908 0.322 -1.688"}, "InC14H33O4Si (the monomer)": {"search": "The learned potential OrbMol-v2 relaxed 40 shaken starts, with its groups turned and its ligands swung about the metal. DFT relaxed the shape that it has in the crystal's start, and the potential's lowest. They ended within 0.3 kJ/mol. The potential then pulled loose donor atoms onto the metal, and searched again if that helped. DFT relaxed the result, which gained under 0.3 kJ/mol, if anything.", "net_unpaired_electrons": 0, "ligand_atoms_at_bonding_distance": "In has 2 C and 2 O", "dipole_D": 1.8, "structure_Å": "In 1.473 0.794 -1.465; Si -0.209 -0.219 0.724; O 1.145 0.641 0.635; O -0.677 -0.172 -0.912; O -1.371 0.370 1.728; O -0.101 -1.826 1.051; C 0.973 2.798 -2.093; C 2.591 -0.952 -2.067; C -1.085 -2.278 -2.053; C -2.923 -1.127 -0.768; C -2.025 -0.088 -2.874; C -1.714 2.623 0.830; C -3.018 1.712 2.777; C -0.569 2.246 3.041; C 0.779 -3.828 1.968; C -1.236 -2.715 2.991; C 1.045 -1.658 3.210; C -1.690 -0.934 -1.648; C -1.657 1.751 2.086; C 0.122 -2.496 2.322; H -0.116 2.857 -2.221; H 1.467 3.068 -3.035; H 1.278 3.500 -1.305; H 3.665 -0.779 -1.912; H 2.421 -1.197 -3.124; H 2.264 -1.787 -1.433; H -0.197 -2.126 -2.686; H -1.817 -2.870 -2.623; H -0.785 -2.843 -1.159; H -2.677 -1.715 0.129; H -3.701 -1.664 -1.333; H -3.330 -0.157 -0.446; H -1.125 0.076 -3.490; H -2.423 0.891 -2.570; H -2.777 -0.595 -3.499; H -0.730 2.659 0.338; H -2.004 3.652 1.093; H -2.453 2.227 0.116; H -2.979 1.048 3.654; H -3.787 1.330 2.088; H -3.314 2.718 3.111; H 0.414 2.205 2.550; H -0.542 1.615 3.943; H -0.772 3.283 3.352; H 0.130 -4.404 1.291; H 0.958 -4.427 2.874; H 1.742 -3.656 1.464; H -1.725 -1.750 3.185; H -1.115 -3.253 3.945; H -1.888 -3.314 2.337; H 1.988 -1.440 2.687; H 1.273 -2.201 4.140; H 0.568 -0.703 3.480"}}}, "doubts": ["In is larger than Al, and has few and small ligands here, so the real compound may well form bridges, and be far less volatile."], "run_times": ["r²SCAN single point on a molecule, to choose its spin, in VASP (106 atoms): 154 s on 32 vCPUs (AMD EPYC).", "rev-vdW-DF2 relaxation of a crystal and its cell in VASP (212 atoms): 2,375 s on 32 vCPUs (AMD EPYC).", "single points on a crystal, up to r²SCAN+rVV10, in VASP (212 atoms): 523 s on 32 vCPUs (AMD EPYC).", "single points on a crystal, up to PBE0, in VASP (212 atoms): 1,599 s on 32 vCPUs (AMD EPYC).", "rev-vdW-DF2 single point on a molecule in its crystal's shape, in VASP (106 atoms): 317 s on 32 vCPUs (Intel Xeon).", "a search of a molecule's shapes, with the learned potential OrbMol-v2, 4 runs (53 to 106 atoms): 74 to 310 s each on 8 vCPUs (Intel Xeon).", "rev-vdW-DF2 relaxation of a molecule in VASP, 2 runs (106 atoms): 1,677 to 2,623 s each on 32 vCPUs (AMD EPYC).", "single points on a molecule, up to r²SCAN+rVV10, in VASP (106 atoms): 1,139 s on 32 vCPUs (AMD EPYC).", "single points on a molecule, up to PBE0, in VASP (106 atoms): 3,158 s on 32 vCPUs (AMD EPYC).", "r²SCAN single point on a molecule, to choose its spin, in VASP (53 atoms): 69 s on 16 vCPUs (AMD EPYC).", "rev-vdW-DF2 relaxation of a molecule in VASP, 3 runs (53 atoms): 570 to 2,818 s each on 16 vCPUs (AMD EPYC).", "single points on a molecule, up to r²SCAN+rVV10, in VASP (53 atoms): 556 s on 16 vCPUs (AMD EPYC).", "single points on a molecule, up to PBE0, in VASP (53 atoms): 788 s on 16 vCPUs (AMD EPYC)."]}